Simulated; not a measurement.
{"formula": "MnFe3B4", "space_group": "Pmm2", "property": "relaxed structure and formation energy", "method": {"name": "r²SCAN", "program": "dft", "known_error": "On magnetic metals in our tests, it missed measured formation enthalpies by 0.08 eV per atom and volumes by 2% on average. Its competing phases and elements may have used one too. Put on one zero, their energies agreed within 0.13 meV per atom in nine of ten, but about one magnetic run in fifty ended in another state."}, "notes": ["A learned potential took the relaxation's first steps, and DFT finished it. No distortion of lower symmetry was looked for, except any that an order of spins or orbitals brings, so the crystal may be unstable against one.", "The hull is built from a list of measured and predicted phases of these elements, in the same method. Most of those were relaxed by a learned potential and then loosely by DFT, which in a few left the potential's cell as it was.", "In our tests the cohesive energies of 22 transition metals missed by 0.4 eV per atom on average, and a compound carries its elements' errors in proportion.", "The states at the Fermi level are averaged over about 0.1 eV.", "A label such as Fe1 counts that element's sites, in the structure's order.", "r²SCAN puts the magnetic metals Cr, Fe and Co too low in energy beside many of their compounds, so one that has been made can seem unstable, most of all where that element is among its competing phases. In our tests, the formation energies of CoSb, Co₂P, Zr₂Co, HfCo₂, FeGe, FeSi and Cr₃Si lay about 0.1 to 0.2 eV per atom above measured ones, but those of Pt's alloys with Cr or Fe (CrPt₃, FePt, FePt₃ and Fe₃Pt) lay about as far below.", "r²SCAN can give a metal moments that are too large, or that the real one lacks, and can choose the wrong order."], "structure": {"cell": {"a": 2.926, "b": 2.935, "c": 7.627}, "sites": [["Mn", "1a", 0, 0, 0], ["Fe", "1b", 0, 0.5, 0.4998], ["Fe", "1c", 0.5, 0, 0.2937], ["Fe", "1d", 0.5, 0.5, 0.7914], ["B", "1a", 0, 0, 0.7121], ["B", "1b", 0, 0.5, 0.2133], ["B", "1c", 0.5, 0, 0.5802], ["B", "1d", 0.5, 0.5, 0.0807]], "relaxed_in": "r²SCAN", "before_relaxation": {"source": "a guess, made by putting other elements into another crystal's structure, and relaxing or resizing it with learned potentials", "space_group": "Pmm2", "cell": {"a": 2.938, "b": 2.941, "c": 7.633}, "sites": [["Mn", "1a", 0, 0, 0], ["Fe", "1b", 0, 0.5, 0.5002], ["Fe", "1c", 0.5, 0, 0.2947], ["Fe", "1d", 0.5, 0.5, 0.792], ["B", "1a", 0, 0, 0.7111], ["B", "1b", 0, 0.5, 0.2151], ["B", "1c", 0.5, 0, 0.58], ["B", "1d", 0.5, 0.5, 0.0827]]}}, "values": {"formation_energy_eV_per_atom": -0.325, "energy_above_hull_meV_per_atom": 2, "cohesive_energy_eV_per_atom": 5.57, "band_gap_eV": 0.0, "states_at_fermi_level_per_eV_per_atom": 0.42, "unenhanced_sommerfeld_coefficient_mJ_per_K2_per_mol_of_atoms": 1.0, "density_g_per_cm3": 6.73, "volume_Å3_per_atom": 8.19, "magnetic_order": "ferromagnetic", "kind_of_order_is_decided_in_this_method": true, "net_moment_μB_per_formula_unit": 8.29, "dimensions_of_bonding": 3, "is_polar": true, "nearest_neighbours_Å": {"B–B": 1.78, "Fe–B": 2.16, "Mn–B": 2.16}, "neighbours": {"Mn": "7 B (4 at 2.16, 2 at 2.19 and 1 at 2.20 Å), 6 Fe (4 at 2.61 and 2 at 2.68 Å) and 4 Mn (2 at 2.93 and 2 at 2.94 Å)", "Fe1": "7 B (4 at 2.16 and 3 at 2.19 Å) and 10 Fe at 2.60 to 2.94 Å", "Fe2": "7 B (4 at 2.16 and 3 at 2.19 Å), 8 Fe (4 at 2.60, 2 at 2.93 and 2 at 2.94 Å) and 2 Mn at 2.68 Å", "Fe3": "7 B (4 at 2.16, 2 at 2.18 and 1 at 2.21 Å), 4 Mn at 2.61 Å and 6 Fe (2 at 2.66, 2 at 2.93 and 2 at 2.94 Å)", "B1": "2 B at 1.78 Å (111° apart), 6 Fe (4 at 2.16 and 2 at 2.19 Å) and 1 Mn at 2.20 Å", "B2": "2 B at 1.78 Å (111° apart), 5 Fe (4 at 2.16 and 1 at 2.19 Å) and 2 Mn at 2.19 Å", "B3": "2 B at 1.78 Å (111° apart) and 7 Fe (4 at 2.16, 2 at 2.18 and 1 at 2.19 Å)", "B4": "2 B at 1.78 Å (111° apart), 4 Mn at 2.16 Å and 3 Fe (2 at 2.19 and 1 at 2.21 Å)"}, "lowest_mixture_of_other_formulas": [{"formula": "FeB", "space_group": "Cmcm", "share_of_atoms": 0.5, "formation_energy_eV_per_atom": -0.265, "structure_is_from": "the Materials Project"}, {"formula": "MnFeB2", "space_group": "Amm2", "share_of_atoms": 0.5, "formation_energy_eV_per_atom": -0.387, "structure_is_from": "our own calculations"}], "energy_above_that_mixture_meV_per_atom": 2}, "notes_on_the_results": {"notes": ["The formation energy is relative to antiferromagnetic δ-Mn (lower in r²SCAN than its usual form), ferromagnetic bcc Fe and α-rhombohedral B.", "Another structure of this formula, one from OQMD in space group Pm, lies 21 meV per atom above the crystal.", "The relaxed crystal is itself among the listed phases, one built by analogy with a form of W₃MnB₄."]}, "run_times": {"relaxation_and_ground_state": ["The learned potential PET-OMat, first guess at the structure, which DFT may not use (8 atoms): 10 s on 4 vCPUs (AMD EPYC).", "r²SCAN single point, 18 runs (8 atoms): from 11 s (128 k-points, spin-polarised) to 28 s (704 k-points, spin-polarised, light settings) on 4 vCPUs (AMD EPYC), summing to 5.7 min.", "r²SCAN single point, 28 runs (spin-polarised): from 10 s (16 atoms, 352 k-points, light settings) to 20 s (16 atoms, 676 k-points) on 16 vCPUs (AMD EPYC), summing to 5.8 min.", "r²SCAN relaxation, 5 runs (spin-polarised): from 14 s (8 atoms, 616 k-points, 7 steps) to 26 s (16 atoms, 308 k-points, 7 steps) on 16 vCPUs (AMD EPYC), summing to 99 s.", "r²SCAN single point with band energies (8 atoms, 1,300 k-points, bands at 524 k-points, spin-polarised): 22 s on 16 vCPUs (AMD EPYC).", "Together these used 2.5 vCPU-hours."]}}